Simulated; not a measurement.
{"formula": "C15H18FeLiN", "space_group": "P-1", "property": "spin–orbit splittings at the band edges", "method": {"name": "r²SCAN with spin–orbit coupling", "program": "dft", "known_error": "In our tests on 11 semiconductors with no atom heavier than tellurium, r²SCAN's split-off energies were typically 5% under the measured ones (in Carrier and Wei, arXiv:cond-mat/0403409), while its gaps are usually too narrow, and its spin splittings have had only one test against measurement (Sakano et al., arXiv:1205.3005)."}, "notes": ["The bands, and so the gap, were made self-consistent with spin–orbit coupling, with no atom moved.", "The crystal has an inversion, which with time reversal keeps every level twofold, so no band's spins are split.", "Coordinates of k are in the reciprocal axes of the conventional cell.", "The remaining notes are on the crystal's structure and ground state.", "In a crystal of molecules, the gap in r²SCAN+rVV10 was typically 35 to 45% narrower than by G₀W₀ in our tests."], "values": {"r²SCAN_gap_without_the_coupling_eV": 3.06, "r²SCAN_gap_with_the_coupling_eV": 3.06, "valence_top_at": "zone-boundary point k = (0, 0, 0.5)", "conduction_bottom_at": "near k = (0.46, 0.38, −0.21)", "valence_spin_splitting_meV": 0, "valence_spin_splitting_coefficient_α_eV_Å": 0, "conduction_spin_splitting_meV": 0, "conduction_spin_splitting_coefficient_α_eV_Å": 0}, "structure": {"cell": {"a": 7.289, "b": 9.165, "c": 9.719, "alpha": 95.27, "beta": 109.15, "gamma": 101.38}, "sites": [["Li", "2i", 0.064, 0.1141, 0.464], ["Fe", "2i", 0.3115, 0.2624, 0.7478], ["C", "2i", 0.0198, 0.2491, 0.727], ["C", "2i", 0.0409, 0.2142, 0.1857], ["C", "2i", 0.0371, 0.1037, 0.6708], ["C", "2i", 0.1225, 0.6506, 0.6908], ["C", "2i", 0.1507, 0.3003, 0.8773], ["C", "2i", 0.1875, 0.0675, 0.7944], ["C", "2i", 0.2539, 0.1853, 0.9204], ["C", "2i", 0.2591, 0.924, 0.7851], ["C", "2i", 0.3883, 0.6629, 0.1672], ["C", "2i", 0.3991, 0.9227, 0.6959], ["C", "2i", 0.4129, 0.9471, 0.2505], ["C", "2i", 0.4124, 0.3932, 0.6152], ["C", "2i", 0.4298, 0.2411, 0.5873], ["C", "2i", 0.4506, 0.7957, 0.2767], ["C", "2i", 0.4745, 0.5477, 0.2326], ["N", "2i", 0.0768, 0.7967, 0.7172], ["H", "2i", -0.0161, 0.5626, 0.6555], ["H", "2i", 0.0413, 0.7571, 0.9211], ["H", "2i", 0.0788, 0.6869, 0.3354], ["H", "2i", 0.0781, 0.1071, 0.164], ["H", "2i", 0.1787, 0.3026, 0.2384], ["H", "2i", 0.1695, 0.4058, 0.946], ["H", "2i", 0.1853, 0.6459, 0.6037], ["H", "2i", 0.2267, 0.624, 0.7908], ["H", "2i", 0.2998, 0.6554, 0.0521], ["H", "2i", 0.313, 0.9208, 0.5791], ["H", "2i", 0.3413, 0.9072, 0.8981], ["H", "2i", 0.3101, 0.9722, 0.305], ["H", "2i", 0.3677, 0.1895, 0.0266], ["H", "2i", 0.3318, 0.4531, 0.5344], ["H", "2i", 0.3326, 0.9411, 0.1322], ["H", "2i", 0.3693, 0.1669, 0.481], ["H", "2i", 0.4486, 0.8174, 0.7009], ["H", "2i", 0.46, 0.4368, 0.1756]], "relaxed_in": "r²SCAN+rVV10", "starting_structure": "a measured one from the Crystallography Open Database"}, "ground_state": {"method": "r²SCAN+rVV10", "program": "dft", "energy_above_hull_meV_per_atom": 184, "magnetic_order": "none"}, "notes_on_the_results": {"notes": ["Without the coupling, neither edge is a threefold level that lies clear of the other bands, so no split-off energy is given.", "The remaining notes are on the crystal's structure and ground state.", "Its volume ends 6% smaller than in the measured structure from which it began. The calculation leaves out thermal and zero-point expansion."]}, "run_times": {"this_property": ["r²SCAN single point, 2 runs (72 atoms): 11 s (18 k-points) and 37 s (80 k-points) on 16 vCPUs (Intel Xeon).", "r²SCAN single point with band energies, 2 runs (72 atoms, 18 k-points): 9 s (bands at 31 k-points) and 46 s (bands at 77 k-points) on 16 vCPUs.", "r²SCAN+SOC single point with band energies (72 atoms, 18 k-points, with a search for the band edges over many further k-points): 67 s on 16 vCPUs (Intel Xeon).", "Together these used 45 vCPU-minutes."]}}